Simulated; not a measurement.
{"property": "hyperfine couplings of a paramagnetic defect, as ESR and ENDOR would see them", "host": "bixbyite Y₂O₃", "formula": "Y2O3", "defect": "Sc on a site of Y", "symbol": "Sc_Y", "charge": -1, "spin_S": "1/2", "lies_on": "site 1 of Y's 2 kinds (6 O at a mean 2.28 Å in the crystal)", "method": "Every coupling is calculated by DFT, and not measured, in the plane-wave PAW program VASP 6.6.1 (a patched build), with the tensors as in Szász, Hornos, Marsman and Gali (Phys. Rev. B 88, 075202). Each is under its method's name: the screened hybrid HSE06; DD-PBE0, an unscreened hybrid with a share of 1/ε∞ = 0.267 of exact exchange (with ε∞ from r²SCAN in our DFT code); the meta-GGA r²SCAN; or the GGA PBEsol. With less exact exchange a trapped carrier tends to spread further. The cell has 160 sites, on r²SCAN's lattice from our DFT code, with the Γ point alone, a cutoff of 400 eV and the PAW files O, Sc_sv and Y_sv. The starting structure and the spin came from an earlier search over sites, shapes and spins, in r²SCAN and HSE06 in our DFT code. HSE06 relaxed it at that spin, aiming at forces under 0.05 eV/Å. Each method was then made self-consistent at that one structure and spin, from HSE06's orbitals. The contact term includes VASP's perturbative term for the core's polarisation at O and Sc, which VASP finds with a GGA's potential in every method. It leaves out the frozen core's polarisation at Y. The calculation is scalar-relativistic, with no spin–orbit coupling, and so has no g shift and no orbital term. It has no vibrations either. Nuclear spins, moments and abundances are from EasySpin's table, after Stone (IAEA INDC(NDS)-0658 and 0650).", "lab_check": "Couplings of a host's own d metal, or of a guest like it, with spin in its d shell are hardly checked, and may be as poor as those of other transition metals. For transition-metal guests' own nuclei, the method missed its check against 28 measured couplings: HSE06's median error in a coupling's size was 39%, with 8 within 30%. DD-PBE0's was 39%, r²SCAN's 51% and PBEsol's 48%. Even the 16 d³ and d⁵ ions of V to Fe, which have little orbital moment, were all too small in size in HSE06, by 30 to 57%. The 5 d⁷ and d⁸ ions of Co, Ni and Cu, whose orbital term is left out, were all too large, by 15 to 216%. For nuclei other than transition-metal guests' own, the method passed its check against 73 measured couplings of 45 centres: HSE06's median error in a coupling's size was 7%, with 65 within 30%. DD-PBE0's was 7%, r²SCAN's 10% and PBEsol's 19%. HSE06's median error in 16 measured quadrupole couplings' sizes was 8%, and 58 of 71 centres had the point group of their source's model. Signs weren't checked, and many of the measured values were read from abstracts or from others' tables. Another 8 measured centres have no finished calculation.", "known_error": "In tests in HSE06 on a few centres, the largest coupling of the atom with the most spin changed by up to 7% in a cell twice as large (5 centres, in SiC, AlN, Si₃N₄ and HfO₂), by up to 3% with a higher cutoff and finer grids (9 centres), and by under 1% when relaxed further (10). In the first two of those tests, weaker couplings changed by up to 11% and 6%. All of those were at the Γ point. For five more centres in smaller cells of InGaZnO₄, In₂O₃ and ZnO, three of them at a mean-value point, the higher cutoff and finer grids changed none by over 4%. In narrower gaps the spin reaches further, and the errors are larger: for Se⁺ in Si, in PBEsol, 512 sites on a mesh changed the nearest Si's coupling by about 20%, and a weaker one by over a factor of two. Each PAW file was tested on a few small radicals or free ions, against all-electron X2C in PySCF in the same functional, with the coupling's operator by our own code. Each isotope below has VASP's error in a for the worst test with s-like spin, and for the worst with pure p or d spin, whose a comes from polarisation alone, where there was such a test. Those errors are percentages of the all-electron HSE06 value, and a positive one lies on the side away from zero. With p or d spin, much of r²SCAN's and PBEsol's difference from HSE06 in a is this error in the core's treatment, so b and the atoms' spins compare the functionals more fairly. The field gradients weren't tested in that way. Quadrupole couplings of B, Zn, Ga, Ge and In may be somewhat off. Searching 47 defects again, with three times the random moves, found a state that was over 0.1 eV lower at 5 of their 154 stable charges (3%), all in oxides.", "definitions": "Couplings are for H = S·A·I, with the state's whole spin S, and include the sign of the isotope's magnetic moment. The isotropic part a is the contact term. The axial part b is half of the dipolar principal value of largest size, so an axial tensor has a + 2b along its axis and a − b across it. At g = 2, 28.0 MHz splits a line by 1 mT. Vzz is the electric field gradient's principal value of largest size, and η is |Vxx − Vyy|/|Vzz|. In the methods other than HSE06, b and Vzz are from the principal values whose axes lie nearest to HSE06's. An atom's spin is the net spin, in electrons, of all the space that is nearer to it than to any other atom, so a vacancy's is shared among its neighbours. The parts by angular momentum are those within its PAW sphere, which misses much of a diffuse orbital and can take in some of a neighbour's. Places are in Å from the defect's middle. They and the axes are in the Cartesian frame of the primitive cell below. A small v is a vacancy.", "notes": ["Spin lies in the d shell of Y. Except in high-spin d⁵ and octahedral d³, the missing orbital term can change its couplings by up to a factor of three, or even their sign."], "structure_in_HSE06": {"in_words": "One Sc lies on a 6-fold site of Y, with 6 O at 2.09 to 2.20 Å.", "atoms_as_element_x_y_z_spin": ["Sc 0.00 0.00 0.00 0.01", "O 1.33 1.35 -0.90 0.06", "O 0.98 -1.41 -1.33 0.00", "O -0.98 1.43 1.35 0.00", "O -1.37 0.96 -1.43 0.00", "O -1.43 -1.35 0.98 0.00", "O 1.35 -0.98 1.44 0.00"]}, "spin_on_all_atoms_by_element": {"HSE06": {"O": 0.39, "Sc": 0.01, "Y": 0.6}, "DD-PBE0": {"O": 0.39, "Sc": 0.01, "Y": 0.6}, "r²SCAN": {"O": 0.39, "Sc": 0.01, "Y": 0.6}, "PBEsol": {"O": 0.41, "Sc": 0.01, "Y": 0.59}}, "isotopes": {"⁴⁵Sc": {"I": "7/2", "γ/2π_MHz/T": 10.359, "Q_barn": -0.22, "natural_abundance_percent": 100.0, "tests_on_radicals": {"with pure d spin": {"all_electron_a_in_HSE06_MHz": -230, "VASP's_error_percent": {"HSE06": 3, "r²SCAN": -24, "PBEsol": 4}}, "with s-like spin": {"all_electron_a_in_HSE06_MHz": 1569, "VASP's_error_percent": {"HSE06": -4, "r²SCAN": 1, "PBEsol": -4}}, "VASP's_error_in_b_in_HSE06_percent": 13}}, "⁸⁹Y": {"I": "1/2", "γ/2π_MHz/T": -2.095, "natural_abundance_percent": 100.0, "tests_on_radicals": {"with pure d spin": "none", "with s-like spin": {"all_electron_a_in_HSE06_MHz": -782, "VASP's_error_percent": {"HSE06": 3, "r²SCAN": 4, "PBEsol": 3}}, "VASP's_error_in_b_in_HSE06_percent": 8}}, "¹⁷O": {"I": "5/2", "γ/2π_MHz/T": -5.774, "Q_barn": -0.0256, "natural_abundance_percent": 0.038, "tests_on_radicals": {"with s-like spin": {"all_electron_a_in_HSE06_MHz": -275, "VASP's_error_percent": {"HSE06": 3, "r²SCAN": 15, "PBEsol": 6}}, "with pure p spin": {"all_electron_a_in_HSE06_MHz": -58.8, "VASP's_error_percent": {"HSE06": 5, "r²SCAN": 69, "PBEsol": 19}}, "VASP's_error_in_b_in_HSE06_percent": 2}}}, "about_the_shells": "No symmetry was imposed on the runs. The approximate point group has those of the crystal's operations that keep the nearby atoms within 0.07 Å (0.2 Å in a flexible network, if its bonds match), and the main spins and their couplings within 15%, in HSE06 or on a mesh if one was run. Spins and tensors are averaged over it, since the supercell and its k-point often have less symmetry than the defect. Where they split like nuclei by more than that, the group found is too low. A shell is the nuclei of one element that lie about as far from the defect's middle and whose principal values match within about 5% of the largest, by symmetry or by chance. Its values are their mean, and its place, neighbours and axis are those of one of them. Only the defect's own atoms, those with the most spin and the most strongly coupled are given, and none that lies nearly as close to the defect's image in the next cell. The values are for one frozen structure, whose spin can be gathered on fewer atoms than ESR finds. A real centre that hops or tunnels between like distortions shows their average, and one on another of the host's sites may differ.", "approximate_point_group": "C1", "shells": [{"nucleus": "⁴⁵Sc", "count": 1, "role": "the defect's own", "place_Å": "0.00 0.00 0.00", "from_the_nearest_atom_with_the_most_spin_Å": 3.46, "neighbours": "6 O at 2.09 to 2.20 Å", "spin_on_each_atom": {"HSE06": 0.005, "DD-PBE0": 0.005, "r²SCAN": 0.007, "PBEsol": 0.007}, "spin_in_its_sphere_in_HSE06": {"s": 0.001, "d": 0.005}, "isotropic_a_MHz": {"HSE06": 11.4, "DD-PBE0": 11.1, "r²SCAN": 13.2, "PBEsol": 18.7}, "core's_part_of_a_in_HSE06_MHz": -0.76, "axial_b_MHz": {"HSE06": 0.49, "DD-PBE0": 0.5, "r²SCAN": 0.53, "PBEsol": 0.42}, "principal_values_in_HSE06_MHz": [12.3, 10.9, 10.8], "axis_of_b_in_HSE06": "0.71 0.62 -0.34", "quadrupole_coupling_eQVzz/h_MHz": {"HSE06": -23.6, "DD-PBE0": -23.6, "r²SCAN": -23.4, "PBEsol": -22.6}, "η_in_HSE06": 0.42}, {"nucleus": "⁸⁹Y", "count": 1, "role": "the one with the most spin in HSE06", "place_Å": "2.34 0.10 -2.55", "neighbours": "6 O at 2.24 to 2.39 Å", "spin_on_each_atom": {"HSE06": 0.158, "DD-PBE0": 0.158, "r²SCAN": 0.153, "PBEsol": 0.14}, "spin_in_its_sphere_in_HSE06": {"s": 0.007, "p": 0.024, "d": 0.072, "f": 0.004}, "isotropic_a_MHz": {"HSE06": -31.2, "DD-PBE0": -31.4, "r²SCAN": -28.4, "PBEsol": -31.8}, "axial_b_MHz": {"HSE06": -3.19, "DD-PBE0": -3.25, "r²SCAN": -3.36, "PBEsol": -2.79}, "principal_values_in_HSE06_MHz": [-37.5, -28.6, -27.3], "axis_of_b_in_HSE06": "0.49 0.72 0.49"}, {"nucleus": "⁸⁹Y", "count": 1, "place_Å": "2.72 2.93 -0.07", "from_the_nearest_atom_with_the_most_spin_Å": 3.79, "neighbours": "6 O at 2.24 to 2.38 Å", "spin_on_each_atom": {"HSE06": 0.154, "DD-PBE0": 0.155, "r²SCAN": 0.15, "PBEsol": 0.138}, "spin_in_its_sphere_in_HSE06": {"s": 0.007, "p": 0.024, "d": 0.07, "f": 0.004}, "isotropic_a_MHz": {"HSE06": -29.9, "DD-PBE0": -30.2, "r²SCAN": -26.9, "PBEsol": -30.5}, "axial_b_MHz": {"HSE06": -3.17, "DD-PBE0": -3.23, "r²SCAN": -3.35, "PBEsol": -2.78}, "principal_values_in_HSE06_MHz": [-36.2, -27.3, -26.1], "axis_of_b_in_HSE06": "-0.47 0.50 0.73"}, {"nucleus": "⁸⁹Y", "count": 1, "place_Å": "5.24 0.07 -0.07", "from_the_nearest_atom_with_the_most_spin_Å": 3.81, "neighbours": "6 O at 2.28 to 2.35 Å", "spin_on_each_atom": {"HSE06": 0.129, "DD-PBE0": 0.128, "r²SCAN": 0.13, "PBEsol": 0.124}, "spin_in_its_sphere_in_HSE06": {"s": 0.007, "p": 0.013, "d": 0.068, "f": 0.002}, "isotropic_a_MHz": {"HSE06": -30.8, "DD-PBE0": -30.7, "r²SCAN": -28.6, "PBEsol": -37.0}, "axial_b_MHz": {"HSE06": -1.44, "DD-PBE0": -1.49, "r²SCAN": -1.37, "PBEsol": -1.3}, "principal_values_in_HSE06_MHz": [-33.7, -29.4, -29.4], "axis_of_b_in_HSE06": "0.59 -0.57 0.57"}, {"nucleus": "⁸⁹Y", "count": 1, "place_Å": "5.22 2.58 -2.94", "from_the_nearest_atom_with_the_most_spin_Å": 3.83, "neighbours": "6 O at 2.24 to 2.39 Å", "spin_on_each_atom": {"HSE06": 0.136, "DD-PBE0": 0.136, "r²SCAN": 0.132, "PBEsol": 0.122}, "spin_in_its_sphere_in_HSE06": {"s": 0.006, "p": 0.02, "d": 0.063, "f": 0.004}, "isotropic_a_MHz": {"HSE06": -24.0, "DD-PBE0": -24.3, "r²SCAN": -21.0, "PBEsol": -25.1}, "axial_b_MHz": {"HSE06": -2.7, "DD-PBE0": -2.76, "r²SCAN": -2.83, "PBEsol": -2.37}, "principal_values_in_HSE06_MHz": [-29.4, -21.9, -20.7], "axis_of_b_in_HSE06": "0.71 0.50 -0.50"}, {"nucleus": "¹⁷O", "count": 1, "place_Å": "3.92 0.98 -3.92", "from_the_nearest_atom_with_the_most_spin_Å": 2.27, "neighbours": "4 Y at 2.22 to 2.28 Å", "spin_on_each_atom": {"HSE06": 0.066, "DD-PBE0": 0.067, "r²SCAN": 0.064, "PBEsol": 0.058}, "spin_in_its_sphere_in_HSE06": {"s": 0.002, "p": 0.013}, "isotropic_a_MHz": {"HSE06": -15.4, "DD-PBE0": -15.9, "r²SCAN": -17.5, "PBEsol": -13.3}, "core's_part_of_a_in_HSE06_MHz": 2.19, "axial_b_MHz": {"HSE06": -3.52, "DD-PBE0": -3.62, "r²SCAN": -3.88, "PBEsol": -2.89}, "principal_values_in_HSE06_MHz": [-22.5, -12.1, -11.7], "axis_of_b_in_HSE06": "-0.18 0.29 0.94", "quadrupole_coupling_eQVzz/h_MHz": {"HSE06": -0.84, "DD-PBE0": -0.85, "r²SCAN": -0.9, "PBEsol": -0.83}, "η_in_HSE06": 0.73}, {"nucleus": "¹⁷O", "count": 1, "place_Å": "4.32 3.92 -1.39", "from_the_nearest_atom_with_the_most_spin_Å": 4.47, "neighbours": "4 Y at 2.21 to 2.30 Å", "spin_on_each_atom": {"HSE06": 0.066, "DD-PBE0": 0.067, "r²SCAN": 0.065, "PBEsol": 0.058}, "spin_in_its_sphere_in_HSE06": {"s": 0.002, "p": 0.013}, "isotropic_a_MHz": {"HSE06": -15.3, "DD-PBE0": -15.7, "r²SCAN": -17.3, "PBEsol": -13.1}, "core's_part_of_a_in_HSE06_MHz": 2.19, "axial_b_MHz": {"HSE06": -3.51, "DD-PBE0": -3.61, "r²SCAN": -3.87, "PBEsol": -2.88}, "principal_values_in_HSE06_MHz": [-22.3, -11.9, -11.6], "axis_of_b_in_HSE06": "0.29 0.94 0.19", "quadrupole_coupling_eQVzz/h_MHz": {"HSE06": -0.91, "DD-PBE0": -0.92, "r²SCAN": -0.97, "PBEsol": -0.9}, "η_in_HSE06": 0.88}, {"nucleus": "¹⁷O", "count": 1, "place_Å": "1.33 1.35 -0.90", "from_the_nearest_atom_with_the_most_spin_Å": 2.31, "neighbours": "1 Sc at 2.09 Å and 3 Y at 2.27 to 2.31 Å", "spin_on_each_atom": {"HSE06": 0.059, "DD-PBE0": 0.06, "r²SCAN": 0.058, "PBEsol": 0.052}, "spin_in_its_sphere_in_HSE06": {"s": 0.002, "p": 0.011}, "isotropic_a_MHz": {"HSE06": -14.8, "DD-PBE0": -15.2, "r²SCAN": -16.8, "PBEsol": -12.9}, "core's_part_of_a_in_HSE06_MHz": 1.78, "axial_b_MHz": {"HSE06": -3.09, "DD-PBE0": -3.19, "r²SCAN": -3.36, "PBEsol": -2.51}, "principal_values_in_HSE06_MHz": [-21.0, -12.0, -11.6], "axis_of_b_in_HSE06": "0.94 0.17 -0.29", "quadrupole_coupling_eQVzz/h_MHz": {"HSE06": -0.86, "DD-PBE0": -0.87, "r²SCAN": -0.92, "PBEsol": -0.84}, "η_in_HSE06": 0.43}], "agreement_between_methods": {"about": "Each is against HSE06. The overlap is 1 − Σ|s − s′|/Σ(|s| + |s′|) over all atoms, and is 1 where their spins are the same. The counts and the mean are over the shells above that have a principal value of 5 MHz or more in HSE06, and the mean is of the changes' sizes, in the principal value whose axis lies nearest to that of HSE06's largest. DD-PBE0 has nearly HSE06's share of exact exchange in this host, so their agreement is little test.", "DD-PBE0": {"overlap_of_the_atoms'_spins": 0.99, "shells_with_the_same_sign_of_a": "8 of 8", "same_strongest_shell": true, "mean_change_in_the_largest_principal_value_percent": 2}, "r²SCAN": {"overlap_of_the_atoms'_spins": 0.98, "shells_with_the_same_sign_of_a": "8 of 8", "same_strongest_shell": true, "mean_change_in_the_largest_principal_value_percent": 10}, "PBEsol": {"overlap_of_the_atoms'_spins": 0.91, "shells_with_the_same_sign_of_a": "8 of 8", "same_strongest_shell": false, "mean_change_in_the_largest_principal_value_percent": 15}}, "host_crystal": {"space_group": "Ia-3", "primitive_cell_Å": ["5.3045 5.3045 5.3045", "5.3045 -5.3045 -5.3045", "-5.3045 5.3045 -5.3045"], "supercell_matrix": [[-1, 1, 0], [0, -1, 1], [1, 2, 1]], "nearest_image_Å": 15}, "run_times": ["a rough start in PBEsol or PBEsol+U, an HSE06 relaxation, and the couplings in HSE06 and then in the three other methods, in VASP (160 atoms): 5,385 s on 32 vCPUs (Intel Xeon)."]}